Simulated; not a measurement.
{"formula": "Ti3GaH", "space_group": "Pm-3m", "property": "orbital make-up of the electronic states", "method": {"name": "r²SCAN, with Löwdin's projections of the states", "program": "our DFT code", "known_error": "In our tests on 61 crystals, our DFT code and VASP agreed within 0.05 eV on a centre and 1 point on a share nine times in ten, but another choice of orbitals often changes a share by 10 to 60% of itself, and typically moves a centre by 0.1 eV, or by 0.3 for an early metal's d and 0.7 for a metal's p."}, "notes": ["Our DFT code projects the states on free atoms' orbitals, made orthogonal by Löwdin's method, and our own script averages over energy, so counts and shares are approximate.", "A shell's centre is the mean energy of the middle 80% of its filled states, over all its element's atoms, and its marks are the means around their 10% and 90% points. Its count includes its share of the bonds, so a formally empty shell has one too.", "Energies are from the Fermi level, and states are counted down to −12 eV, or −17 for Ti 3d, Ga 4s and Ga 4p. A shell may have gaps between its marks, so its centre is a mean and needn't be a level. Weight in a distant band can pull a mark far out, and the centre too.", "Densities of states are of both spins, and are converged to about 5%, except beside narrow peaks and in dips. Those at the Fermi level are averaged over about 0.1 eV, so beside a steep edge they take in its tail.", "The rest of the states lies in shells that aren't named, such as most elements' outer s, or in no orbital, as between the atoms. Most metals' empty p shells aren't projected on, so their neighbours' counts and shares take in part of that weight."], "structure": {"cell": {"a": 4.032}, "sites": [["Ti", "3c", 0, 0.5, 0.5], ["Ga", "1a", 0, 0, 0], ["H", "1b", 0.5, 0.5, 0.5]], "relaxed_in": "r²SCAN", "starting_structure": "a calculated one, made by putting other elements into a structure from the Materials Project or the Crystallography Open Database and relaxing it with the learned potential PET-OMat"}, "values": {"filled_shells": {"Ti 3d": {"electrons_per_atom": 3.0, "centre_eV": -1.54, "lower_mark_eV": -4.9, "upper_mark_eV": -0.4}, "Ga 4s": {"electrons_per_atom": 1.2, "centre_eV": -7.02, "lower_mark_eV": -8.1, "upper_mark_eV": -5.7}, "Ga 4p": {"electrons_per_atom": 2.8, "centre_eV": -2.62, "lower_mark_eV": -4.3, "upper_mark_eV": -1.2}, "H 1s": {"electrons_per_atom": 1.2, "centre_eV": -7.19, "lower_mark_eV": -8.5, "upper_mark_eV": -5.3}}, "states_at_the_fermi_level_per_eV_per_atom": 0.77, "mean_states_per_eV_per_atom_in_ranges_from_the_fermi_level": {"−1.5 to 0 eV": 0.77, "−0.3 to 0 eV": 0.49, "0 to 0.3 eV": 1.17, "0 to 1.5 eV": 0.72}, "shares_at_the_fermi_level_percent": {"Ti 3d": 87, "Ga 4p": 6, "the rest": 7}, "states_at_the_fermi_level_per_eV_per_atom_of_its_element": {"Ti 3d": 1.12, "Ga 4s": 0.007, "Ga 4p": 0.25, "H 1s": 0.005}}, "ground_state": {"method": "r²SCAN", "program": "our DFT code", "energy_above_hull_meV_per_atom": 0, "magnetic_order": "none"}, "notes_on_the_results": {"notes": ["Within 1.5 eV of the Fermi level the density of states, per eV and atom and averaged over about 0.1 eV, is highest (1.65) at −1.00 eV. It stays above half of that from −1.18 to −0.73 eV. Within 1.5 eV of the Fermi level it is lowest (0.16) at +0.95 eV."]}, "run_times": {"this_property": ["Our DFT code, r²SCAN single point with density of states (5 atoms, 9×9×9 k-mesh, 16×16×16 k-mesh for the density of states): 12 s on 4 vCPUs (Intel Xeon)."]}}